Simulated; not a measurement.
{"property": "binding of a point defect to a dislocation", "host": "AlSb", "host_structure": "zinc-blende", "dislocation": "90° Shockley partial", "burgers_vector": "1/6⟨112⟩, 2.52 Å long", "line": "⟨110⟩", "glide_plane": "{111}", "core": "Sb core", "form": "glide set, with the double-period reconstruction", "defect": "Sb vacancy", "series": ["Substitutes for Sb, and its vacancy, at the 90° Shockley partial (Sb core; double period) in AlSb, by defect", "Sb vacancy at the dislocations of AlSb, by dislocation"], "definition": "The defect's energy in the perfect crystal less that at its best place found at the core, each over the same cell without it, so that a positive value means attraction. The defect is defined by the atoms added and removed, and may take any shape. The main value has the Fermi level 40% of the way up each method's own gap, which is about as near to the middle as the clean cores stay neutral in both r²SCAN and HSE06, and on each side the charge that HSE06 makes stable there, among those found. The cores' own bands keep their filling.", "cell": "A periodic cell of 576 atoms, 17.5 Å long along the line, has two straight dislocations of opposite sign, joined by a ribbon of intrinsic stacking fault. Each lies 21 Å from the nearest other, and the cell was strained to cancel its mean stress, except along the line. The two cores are chemically unlike, and can carry opposite charges, which shifts each one's electrostatic potential. One dislocation takes the defect.", "method": "Plane-wave PAW DFT in our DFT code, at 0 K, with no vibrations or spin–orbit coupling. Every run has a cutoff of 330 eV (the middle of its fade, and below the program's default for many elements), with our DFT code's larger frozen core for Sb, and Gaussian smearing of 0.01 eV. r²SCAN relaxed the structures, at its own lattice. The values in HSE06 and a dielectric-dependent r²SCAN hybrid (9.7% exact exchange, which is 1/ε∞ in r²SCAN) are single points on those. Each supercell's energy follows our DFT code's search for lower electronic states, magnetic ones included. The reference is a perfect supercell of 576 atoms with the same length along the line. Forces are under 0.02 eV/Å, at the k-point (¼, ¼, ¼). Charged cells have Kumagai and Oba's correction, with r²SCAN's static permittivity (a mean of 11.6), and the two cells are aligned by the potential at the atoms farthest from the cores. A charge counts only where our own test finds its carriers bound to the defect, and not spread through the cell or along a core. A carrier that only a hybrid's own relaxation would trap is missed.", "search": "At the core the learned potential PET-MAD made 64 relaxations, from unlike sites and from random leaps. At each charge of the main search another learned potential relaxed 44 starts. In 160 more in all, a neighbour had filled the vacancy. DFT relaxed 42 structures: the lowest of those and some sites picked for their strain or bonding, and at other charges its own lowest and some with a bond opened. The perfect crystal was searched likewise, with 34 in DFT.", "known_errors": "This kind of calculation missed its small check against measurements. In Si, r²SCAN binds neutral O 44% and neutral B 90% more strongly than measured, and neutral Au 53% more weakly, though measurements average over sites. A weaker check of sites, mostly against images of nitride alloys, passed with 9 of 10: in eight cases in GaN, AlN and diamond (four from one experiment) r²SCAN puts the solute on the observed side of the core, as its size alone would, and in GaN it picks the dislocation that gathers more Al, but not the one that gathers more Mg. Binding energies in other hosts, and the charge levels, are unchecked. In 15 repeats, a cell with 1.8 times the atoms changed r²SCAN's binding by 0.025 eV (3%) on average, and by up to 0.08 eV (20%) for a charged dopant in GaAs. In 5, a longer line changed it by 0.016 eV (1%) on average. In 29 random cases, two searches from different seeds, one twice as wide and neither with exchanges of atoms, gave main values within 0.05 eV in 25. For a vacancy and an interstitial in SiC they differed by 0.6 and 0.7 eV (19 and 66%). In 6 cases the energy at some charge differed by over 0.1 eV, so the other charges and the levels are less sure. On 67 bindings in 14 semiconductors, r²SCAN in VASP differed by 0.024 eV (2%) on average, and at most by 0.18 eV (43%), for Cu in InP. That leaves out five in which VASP ended in another spin state, and those in which it gave no value. In 58 tests of r²SCAN, PBEsol and RPBE on small cells, these settings gave forces within 0.5% of those at 600 eV with the default cores.", "doubts": ["A charged defect's binding here includes the electrostatic potential of a charged line, which depends on the distance to the other core, and in a real crystal on its screening."], "charge": {"at_the_core": -1, "in_the_perfect_crystal": -1}, "binding_energy_eV": {"r²SCAN": 2.31, "HSE06": 2.31, "dielectric-dependent r²SCAN hybrid": 2.4}, "agreement": "All find attraction. They span 0.09 eV, or 4% of their mean size.", "by_charge": {"+3": {"r²SCAN at the core": "leaves holes in a band", "r²SCAN in the perfect crystal": "4 Al at 3.29 Å from the defect's middle, 0.0 μB, and metastable, as freeing carriers to a band gains 0.21 eV"}, "+2": {"r²SCAN at the core": "not calculated", "r²SCAN in the perfect crystal": "4 Al at 2.94–2.99 Å from the defect's middle, 1.0 μB, and metastable, as freeing carriers to a band gains 0.19 eV"}, "+1": {"r²SCAN at the core": "1 Al + 1 Sb at 2.33–2.56 Å from the defect's middle, 0.0 μB, and metastable, as freeing carriers to a band gains 0.06 eV", "r²SCAN in the perfect crystal": "2 Al at 2.14–2.15 Å from the defect's middle, 0.0 μB"}, "0": {"r²SCAN at the core": "2 Al + 1 Sb at 2.27–2.65 Å from the defect's middle, 1.0 μB, and metastable, as freeing carriers to a band gains 0.24 eV", "r²SCAN in the perfect crystal": "3 Al at 2.08–2.48 Å from the defect's middle, 1.0 μB"}, "−1": {"r²SCAN at the core": "3 Al + 1 Sb at 2.21–2.66 Å from the defect's middle, 0.0 μB", "r²SCAN in the perfect crystal": "4 Al at 2.17–2.19 Å from the defect's middle, 0.0 μB", "binding_eV": {"r²SCAN": 2.31, "HSE06": 2.31}}, "−2": {"r²SCAN at the core": "1 Al + 3 Sb at 1.88–2.66 Å from the defect's middle, 1.0 μB, but not stable while the clean core is neutral, so the core itself may hold these carriers", "r²SCAN in the perfect crystal": "3 Sb + 1 Al at 2.37–2.81 Å from the defect's middle, 1.0 μB"}, "−3": {"r²SCAN at the core": "1 Al + 3 Sb at 2.18–2.63 Å from the defect's middle, 0.0 μB, but not stable while the clean core is neutral, so the core itself may hold these carriers", "r²SCAN in the perfect crystal": "3 Sb + 1 Al at 2.37–2.81 Å from the defect's middle, 0.0 μB"}}, "charge_levels": {"about": "Transitions between the charges that count, in eV above the perfect crystal's valence edge, so with no shallow, hydrogen-like ones. HSE06 has only the charges that r²SCAN makes stable, or nearly so, in or near its gap, at the core or in the crystal. The core's are given only within the window in which the clean core stays neutral, as judged by the clean array's bands and by opening a bond to trap two carriers. Here it's narrowed by a deeper trap, which separate runs found by relaxing a guest's charged form without the guest.", "r²SCAN": {"crystal's_gap": 1.52, "in_the_perfect_crystal": {"+1/−1": 0.5, "−1/−3": 0.97}, "window": [0.31, 0.63], "at_the_core": "none found", "binding_eV_with_the_Fermi_level_at_the_window's_ends": [1.92, 2.31]}, "HSE06": {"crystal's_gap": 1.79, "in_the_perfect_crystal": {"+3/+1": 0.14, "+1/−1": 0.7, "−1/−3": 1.17}, "window": [0.31, 0.85], "at_the_core": "none found", "binding_eV_with_the_Fermi_level_at_the_window's_ends": [1.53, 2.32]}}, "by_place": {"about": "r²SCAN's binding at each unlike place that it relaxed, with the charge +1 there and in the perfect crystal. It leaves out 5 where the defect didn't hold that charge or the other dislocation changed, which may be lower.", "columns": ["x from the core's middle (Å)", "y", "the clean site's volume (% over the crystal's)", "nearest atoms", "binding (eV)"], "rows": [[-0.4, -0.7, 5.4, "1 Al + 1 Sb at 2.33–2.56 Å from the defect's middle", 1.25], [0.9, -0.7, 4.7, "1 Al + 1 Sb at 2.35–2.61 Å from the defect's middle", 1.23], [3.5, -0.7, 7.6, "1 Al + 1 Sb at 2.43–2.45 Å from the defect's middle", 0.99], [-9.9, 10.2, 0.1, "4 Al at 2.51–2.58 Å from the defect's middle", -0.07, "between the dislocations"]]}, "structures_in_r²SCAN": {"about": "Of the main states. Atoms are given in Å from the middle of the defect, with z along the line, and at the core y normal to {111}. The crystal's nearest neighbours are 2.68 Å apart.", "clean_core": {"period_ang": 8.74, "in_8.74_ang_of_line": {"rings_of_3_4_5_or_7_atoms": {"5": 4, "7": 8}, "atoms_without_their_four_usual_neighbours": {"Sb bonded to 3 Al and 1 Sb": 4}}, "shortest_and_longest_bonds_ang": {"Al–Sb": [2.61, 2.79], "Sb–Sb": [2.9, 2.9]}, "least_and_greatest_bond_angle_deg": [95, 133]}, "at_the_core": {"ang_from_the_core's_middle": 1.1, "side": "the extra half-plane's (compressed)", "clean_site's_Voronoi_volume_percent_over_the_crystal's": 4.7, "clean_site's_neighbours": {"Al": 3, "Sb": 1}, "electron's_potential_energy_at_the_clean_site_over_the_far_atoms'_eV": -0.8, "nearest_atoms": "3 Al + 1 Sb at 2.21–2.66 Å from the defect's middle", "ang_off_its_site": 0.0, "host_atoms_that_moved_over_0.3_bonds": 1, "moment_added_to_the_cell_muB": 0.0, "charge_correction_eV": 0.05, "atoms": ["Al -0.07 0.46 -2.16", "Al -0.62 -2.02 -0.87", "Al -0.74 0.95 1.95", "Sb 2.16 0.20 1.53", "Sb 0.37 -3.26 1.40", "Sb -3.42 0.14 1.31", "Sb 2.53 0.11 -2.83", "Al 3.62 1.08 -0.60", "Sb -0.59 3.63 1.56", "Al 2.86 -2.42 1.50", "Sb -0.55 3.37 -2.67", "Sb 0.52 -3.49 -2.82", "Sb -2.99 -3.35 -0.83", "Sb -1.12 -0.04 4.49", "Sb -1.25 -0.08 -4.47", "Al -0.71 -2.62 3.78"]}, "in_the_perfect_crystal": {"nearest_atoms": "4 Al at 2.17–2.19 Å from the defect's middle", "ang_off_its_site": 0.0, "host_atoms_that_moved_over_0.3_bonds": 0, "moment_added_to_the_cell_muB": 0.0, "charge_correction_eV": 0.05, "atoms": ["Al 1.91 0.93 0.44", "Al -0.24 -2.12 -0.43", "Al -1.08 0.25 -1.88", "Al -0.60 0.93 1.88", "Sb 3.47 0.06 -1.89", "Sb 1.10 -3.30 1.89", "Sb -1.19 3.18 -2.05", "Sb -3.39 0.06 2.05", "Sb 2.49 3.56 0.08", "Sb -2.52 -3.54 -0.08", "Sb -0.02 -0.06 -4.35", "Sb -3.75 -0.06 -2.21", "Sb -1.19 3.56 2.21", "Sb 1.20 -3.54 -2.24", "Sb 3.74 0.05 2.24", "Sb 0.05 0.04 4.36"]}}, "run_times": ["r²SCAN relaxation of the host alone in the dipole's cell, with a search for lower electronic states, in our DFT code (576 atoms): 659 s on 32 vCPUs (AMD EPYC).", "a search of a defect's sites and shapes, with the learned potential PET-MAD, 2 runs (576 atoms): 201 to 207 s each on 16 vCPUs (AMD EPYC, Intel Xeon).", "r²SCAN relaxation of the defect in the dipole's cell, with a search for lower electronic states, in our DFT code, 42 runs (575 atoms): 35 to 366 s each on one H100.", "relaxations with a learned potential, and not DFT, 22 runs (575 atoms): 4 to 13 s each on one shared H100.", "HSE06 single point of the defect in the dipole's cell, with a search for lower electronic states, in our DFT code, 4 runs (575 atoms): 63 to 80 s each on one H100.", "HSE06 single point of the host alone in the dipole's cell, with a search for lower electronic states, in our DFT code (576 atoms): 63 s on one H100.", "r²SCAN relaxation of carriers that the clean core traps, in the dipole's cell, with a search for lower electronic states, in our DFT code, 2 runs (576 atoms): 58 to 95 s each on one H100.", "HSE06 single point of carriers that the clean core traps, in the dipole's cell, with a search for lower electronic states, in our DFT code (576 atoms): 68 s on one H100.", "dielectric-dependent r²SCAN hybrid single point of the defect in the dipole's cell, with a search for lower electronic states, in our DFT code (575 atoms): 89 s on one H100.", "dielectric-dependent r²SCAN hybrid single point of the host alone in the dipole's cell, with a search for lower electronic states, in our DFT code (576 atoms): 90 s on one H100.", "r²SCAN relaxation of the host alone in the perfect supercell, with a search for lower electronic states, in our DFT code (576 atoms): 31 s on one H100.", "r²SCAN relaxation of the defect in the perfect supercell, with a search for lower electronic states, in our DFT code, 34 runs (575 atoms): 35 to 225 s each on one H100.", "HSE06 single point of the defect in the perfect supercell, with a search for lower electronic states, in our DFT code, 5 runs (575 atoms): 59 to 65 s each on one H100.", "HSE06 single point of the host alone in the perfect supercell, with a search for lower electronic states, in our DFT code (576 atoms): 67 s on one H100.", "dielectric-dependent r²SCAN hybrid single point of the defect in the perfect supercell, with a search for lower electronic states, in our DFT code (575 atoms): 89 s on one H100.", "dielectric-dependent r²SCAN hybrid single point of the host alone in the perfect supercell, with a search for lower electronic states, in our DFT code (576 atoms): 93 s on one H100."]}